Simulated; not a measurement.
{"formula": "C6H6NO6PZn", "space_group": "P2_1/m", "property": "electric field gradients and quadrupole couplings", "method": {"name": "r²SCAN+rVV10", "program": "dft", "known_error": "In our tests on 74 crystals, 83 quadrupole couplings of various elements lay typically 10% from the measured ones, and within 25% four times in five, though small ones can be far off."}, "notes": ["The gradients are for atoms at rest. Vzz is the tensor's principal value of largest size. A coupling is the size of eQVzz/h, for the isotope's tabulated quadrupole moment Q (Stone, IAEA, INDC(NDS)-0833, 2021). A site's number counts its element's sites in the structure's order.", "Our tests had no ²H, and no ¹⁴N in a molecule. Where water or a CH₃, NH₃ or NH₄ group turns, a measured coupling is an average, and can be far smaller.", "The remaining notes are on the crystal's structure and ground state.", "The gap in r²SCAN+rVV10 is typically 20 to 30% too narrow, by our tests."], "caution": "Some of these results are doubtful; see the notes after them.", "values": {"sites": {"N": {"Vzz_1e21_V_per_m2": -7.75, "asymmetry": 0.25, "Vzz_axis": "at 60° to its shortest bond (to C)", "isotope": "14N", "quadrupole_coupling_size_MHz": 3.83, "highest_NQR_line_MHz": 3.11}, "H1": {"Vzz_1e21_V_per_m2": 2.79, "asymmetry": 0.04, "isotope": "2H", "quadrupole_coupling_size_MHz": 0.193, "highest_NQR_line_MHz": 0.147}, "H2": {"Vzz_1e21_V_per_m2": 2.72, "asymmetry": 0.05, "isotope": "2H", "quadrupole_coupling_size_MHz": 0.188, "highest_NQR_line_MHz": 0.143}, "H3": {"Vzz_1e21_V_per_m2": 1.92, "asymmetry": 0.19, "isotope": "2H", "quadrupole_coupling_size_MHz": 0.133, "highest_NQR_line_MHz": 0.106}, "H4": {"Vzz_1e21_V_per_m2": 2.75, "asymmetry": 0.07, "isotope": "2H", "quadrupole_coupling_size_MHz": 0.19, "highest_NQR_line_MHz": 0.146}, "H5": {"Vzz_1e21_V_per_m2": 3.66, "asymmetry": 0.09, "isotope": "2H", "quadrupole_coupling_size_MHz": 0.253, "highest_NQR_line_MHz": 0.195}, "Zn": {"Vzz_1e21_V_per_m2": 1.97, "asymmetry": 0.97, "isotope": "67Zn", "quadrupole_coupling_size_MHz": 5.8, "highest_NQR_line_MHz": 1.54}, "C1": {"Vzz_1e21_V_per_m2": 3.09, "asymmetry": 0.83}, "C2": {"Vzz_1e21_V_per_m2": 3.11, "asymmetry": 0.84}, "C3": {"Vzz_1e21_V_per_m2": 3.45, "asymmetry": 0.1}, "C4": {"Vzz_1e21_V_per_m2": 3.41, "asymmetry": 0.18}, "C5": {"Vzz_1e21_V_per_m2": 2.99, "asymmetry": 0.53}, "C6": {"Vzz_1e21_V_per_m2": 3.57, "asymmetry": 0.73}, "P": {"Vzz_1e21_V_per_m2": 1.66, "asymmetry": 0.59}, "O1": {"Vzz_1e21_V_per_m2": -13.7, "asymmetry": 0.26, "isotope": "17O", "quadrupole_coupling_size_MHz": 8.46, "highest_NQR_line_MHz": 2.51}, "O2": {"Vzz_1e21_V_per_m2": -12.7, "asymmetry": 0.82, "isotope": "17O", "quadrupole_coupling_size_MHz": 7.87, "highest_NQR_line_MHz": 2.14}, "O3": {"Vzz_1e21_V_per_m2": 12.2, "asymmetry": 0.06, "isotope": "17O", "quadrupole_coupling_size_MHz": 7.56, "highest_NQR_line_MHz": 2.26}, "O4": {"Vzz_1e21_V_per_m2": 8.22, "asymmetry": 0.63, "isotope": "17O", "quadrupole_coupling_size_MHz": 5.09, "highest_NQR_line_MHz": 1.43}, "O5": {"Vzz_1e21_V_per_m2": 8.28, "asymmetry": 0.09, "isotope": "17O", "quadrupole_coupling_size_MHz": 5.12, "highest_NQR_line_MHz": 1.53}}}, "structure": {"cell": {"a": 8.007, "b": 6.48, "c": 8.986, "beta": 114.75}, "sites": [["N", "2e", 0.0301, 0.25, 0.2396], ["H", "2e", 0.2091, 0.25, 0.6521], ["H", "2e", 0.4818, 0.25, 0.3302], ["H", "2e", 0.8073, 0.25, 0.7308], ["H", "2e", 0.9073, 0.25, 0.4002], ["H", "4f", 0.479, 0.6334, 0.8977], ["Zn", "2e", 0.7839, 0.25, 0.0281], ["C", "2e", 0.0386, 0.25, 0.3918], ["C", "2e", 0.1853, 0.25, 0.2167], ["C", "2e", 0.204, 0.25, 0.5296], ["C", "2e", 0.357, 0.25, 0.3495], ["C", "2e", 0.3661, 0.25, 0.5071], ["C", "2e", 0.5454, 0.25, 0.6537], ["P", "2e", 0.1629, 0.25, 0.0048], ["O", "2e", 0.5488, 0.25, 0.7916], ["O", "2e", 0.605, 0.25, 0.1455], ["O", "2e", 0.6911, 0.25, 0.6224], ["O", "2e", 0.9548, 0.25, 0.9022], ["O", "4f", 0.2613, 0.0588, 0.9853]], "relaxed_in": "r²SCAN+rVV10", "starting_structure": "a measured one from the Crystallography Open Database"}, "ground_state": {"method": "r²SCAN+rVV10", "program": "dft", "energy_above_hull_meV_per_atom": 183, "magnetic_order": "none"}, "notes_on_the_results": {"notes": ["By Löwdin's projections, N's p orbital along the axis of Vzz holds 1.60 electrons, and the two across it 1.18 each on average. These counts move charge from anions to cations, so they compare only between sites with like neighbours, and to about 0.03 electron. In our tests such counts followed large changes of a gradient, but not always those of about 10%.", "Where the asymmetry is near 1, Vzz's sign and axis say little."]}, "run_times": {"this_property": ["r²SCAN+rVV10 single point with electric field gradients (42 atoms, 100 k-points): 19 s on 16 vCPUs (AMD EPYC).", "r²SCAN+rVV10 single point (42 atoms, 100 k-points): 23 s on 16 vCPUs (AMD EPYC).", "Together these used 11 vCPU-minutes."]}}